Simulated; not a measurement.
{"formula": "La6Sn2SbTe3", "space_group": "C2/m", "property": "electric field gradients and quadrupole couplings", "method": {"name": "r²SCAN+rVV10", "program": "dft", "known_error": "In our tests on 74 crystals, 83 quadrupole couplings of various elements lay typically 10% from the measured ones, and within 25% four times in five, though small ones can be far off."}, "notes": ["The gradients are for atoms at rest. Vzz is the tensor's principal value of largest size. A coupling is the size of eQVzz/h, for the isotope's tabulated quadrupole moment Q (Stone, IAEA, INDC(NDS)-0833, 2021). A site's number counts its element's sites in the structure's order.", "Spin–orbit coupling is left out, which can move the gradients at and beside Sn, Sb and Te. In our tests it moved some heavy elements' by next to nothing, and Bi's in Bi₂Se₃ by over half."], "caution": "Some of these results are doubtful; see the notes after them.", "structure": {"cell": {"a": 20.114, "b": 4.617, "c": 9.237, "beta": 103.17}, "sites": [["La", "4i", 0.1652, 0, 0.0908], ["La", "4i", 0.1692, 0, 0.577], ["La", "4i", 0.4966, 0, 0.754], ["Sn", "4i", 0.3338, 0, 0.6679], ["Sb", "2a", 0, 0, 0], ["Te", "2c", 0, 0, 0.5], ["Te", "4i", 0.3344, 0, 0.1665]], "relaxed_in": "r²SCAN+rVV10", "starting_structure": "a calculated one from the Alexandria database"}, "values": {"sites": {"La1": {"Vzz_1e21_V_per_m2": 2.0, "asymmetry": 0.27, "isotope": "139La", "quadrupole_coupling_size_MHz": 9.98, "highest_NQR_line_MHz": 2.12}, "La2": {"Vzz_1e21_V_per_m2": 0.61, "asymmetry": 0.27, "isotope": "139La", "quadrupole_coupling_size_MHz": 3.03, "highest_NQR_line_MHz": 0.645}, "La3": {"Vzz_1e21_V_per_m2": -2.37, "asymmetry": 0.13, "isotope": "139La", "quadrupole_coupling_size_MHz": 11.8, "highest_NQR_line_MHz": 2.52}, "Sn": {"Vzz_1e21_V_per_m2": 1.45, "asymmetry": 0.03}, "Sb": {"Vzz_1e21_V_per_m2": 2.29, "asymmetry": 0.66, "Vzz_axis": "at 54° to its shortest bond (to La)", "isotope": "121Sb", "quadrupole_coupling_size_MHz": 30.1, "highest_NQR_line_MHz": 8.42}, "Te1": {"Vzz_1e21_V_per_m2": -2.86, "asymmetry": 0.15}, "Te2": {"Vzz_1e21_V_per_m2": -2.67, "asymmetry": 0.12}}}, "ground_state": {"method": "r²SCAN+rVV10", "program": "dft", "energy_above_hull_meV_per_atom": 5, "magnetic_order": "none"}, "notes_on_the_results": {"notes": ["At Sb, a coarser mesh of k-points changes the gradient by 7%.", "By Löwdin's projections, Sb's p orbital along the axis of Vzz holds 1.31 electrons, and the two across it 1.30 each on average. These counts move charge from anions to cations, so they compare only between sites with like neighbours, and to about 0.03 electron. In our tests an imbalance of under 0.2 electron followed the gradient poorly.", "At La1, La2, La3, Sn, Te1 and Te2, a coarser mesh of k-points may change the gradient by up to a quarter, or by 0.04 × 10²¹ V/m² where it is small."]}, "run_times": {"this_property": ["r²SCAN+rVV10 single point with electric field gradients, 2 runs (12 atoms): 22 s (240 k-points) and 35 s (540 k-points) on 16 vCPUs (AMD EPYC).", "r²SCAN+rVV10 single point (12 atoms, 240 k-points): 30 s on 16 vCPUs (AMD EPYC).", "Together these used 23 vCPU-minutes."]}}